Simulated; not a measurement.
{"formula": "Ca8Ag2Bi", "space_group": "C2/m", "property": "plasma frequency and Fermi velocity", "method": {"name": "r²SCAN", "program": "The DFT code and BoltzTraP2 26.3.1", "known_error": "In our tests on 28 metals, its plasma frequencies missed the measured ones by 13% in the median and were mostly too high, most of all in the magnets Fe and FeSn, at 1.7 and 2.6 times the measured."}, "notes": ["BoltzTraP2 interpolated the bands from 1269 irreducible k-points. The sums over the Fermi surface are at 300 K, without spin–orbit coupling. The plasma frequency is Drude's, unscreened. All electrons are taken to have one mean free path λ, which isn't calculated. Correlations that make electrons heavier are left out."], "structure": {"cell": {"a": 9.449, "b": 14.168, "c": 5.746, "beta": 104.97}, "sites": [["Ca", "4g", 0, 0.2375, 0], ["Ca", "4i", 0.3803, 0, 0.1941], ["Ca", "8j", 0.2013, 0.1307, 0.5913], ["Ag", "4h", 0, 0.3135, 0.5], ["Bi", "2a", 0, 0, 0]], "relaxed_in": "r²SCAN", "starting_structure": "a calculated one from the Alexandria database"}, "values": {"plasma_frequency_eV": 2.45, "rms_fermi_velocity_1e5_m_per_s": 3.6, "resistivity_times_mean_free_path_1e-16_ohm_m2": 31.4, "lowest_plasma_frequency_eV": 2.14, "highest_plasma_frequency_eV": 2.66, "resistivity_times_mean_free_path_along_best_axis_1e-16_ohm_m2": 28.3, "resistivity_times_mean_free_path_along_worst_axis_1e-16_ohm_m2": 38.0}, "ground_state": {"method": "r²SCAN", "program": "dft", "energy_above_hull_meV_per_atom": 105, "magnetic_order": "none"}, "notes_on_the_results": {"notes": ["The plasma frequency is 2.66 eV at 2° from [10−1], 2.51 along b and 2.14 at 26° from [101], with a root mean square of 2.45. On their own k-mesh, these sums have 0.60 states per eV and atom at the Fermi level.", "The resistivity times λ is 28.3 × 10⁻¹⁶ Ω m² along [10−1], 29.4 along b and 38.0 at 27° from the normal to the ab plane, with a harmonic mean of 31.4."]}, "run_times": {"this_property": ["r²SCAN single point with band energies, 7 runs (11 atoms, 150 k-points): from 19 s (bands at 63 k-points) to 90 s (bands at 172 k-points) on 16 vCPUs, summing to 4.3 min.", "BoltzTraP2, band interpolation and Boltzmann transport, 4 runs (11 atoms, 8 bands): from 3 s (63 irreducible k-points) to 7 s (1,269 irreducible k-points) on 4 vCPUs (Intel Xeon), summing to 18 s.", "Together these used 70 vCPU-minutes."]}}